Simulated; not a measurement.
{"formula": "CdMnInCl5", "space_group": "C2/c", "property": "altermagnetism and spin splitting", "method": {"name": "r²SCAN+U+rVV10 (U = 1.7 eV on Mn)", "program": "dft", "known_error": "Its classing of a given order agreed with a second analysis for all 137 antiferromagnets in our tests, so it is as sure as the calculated order and structure."}, "notes": ["In the calculated order, spins are opposed in all of the Mn–Mn pairs at 5.33 Å and in none at 6.28 Å. The real crystal's pattern can be another.", "The remaining notes are on the crystal's structure and ground state.", "In our tests on five chlorides and bromides, the gap in r²SCAN with a U was up to 1.5 eV too narrow.", "r²SCAN+U+rVV10 can choose the wrong magnetic order, or give one to a crystal that really has none."], "structure": {"cell": {"a": 8.634, "b": 11.741, "c": 9.284, "beta": 111.14}, "sites": [["Cd", "4a", 0, 0, 0], ["Mn", "4e", 0, 0.3196, 0.25], ["In", "4e", 0, 0.6574, 0.25], ["Cl", "4e", 0, 0.9138, 0.25], ["Cl", "8f", 0.1228, 0.2039, 0.1114], ["Cl", "8f", 0.19, 0.4279, 0.4544]], "relaxed_in": "r²SCAN+U+rVV10 (U = 1.7 eV on Mn)", "starting_structure": "a calculated one from the Alexandria database"}, "values": {"is_altermagnet": false, "largest_spin_moment_within_a_sphere_μB": 4.34}, "ground_state": {"method": "r²SCAN+U+rVV10", "program": "dft", "energy_above_hull_meV_per_atom": 62, "magnetic_order": "antiferromagnetic"}, "notes_on_the_results": {"notes": ["It isn't an altermagnet, since a translation takes one spin's atoms to the other's, which makes the two spins' bands the same at every k-point. None of the orders that were searched is one."]}}